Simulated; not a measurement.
{"step": "CHNH2* → NH2* + CH*", "face": "Ru(0001)", "about": "Part of a network of reactions for the thermal atomic layer deposition of Ru on itself. The slab was cut from the crystal at rev-vdW-DF2's lattice (a = 2.711, c = 4.276 Å), and is 6.4 Å thick, with its lowest 50% of atoms held. In rev-vdW-DF2's tests of this slab with Cl, CO and an adatom, a finer k-mesh than the energies' moved an energy of adsorption by up to 0.01 eV (0.5%), a wider cell (where the site was the same) by 0.01 eV (0.6%), and more held layers by 0.07 eV (3.3%), where the percentages are of those energies' mean size.", "method": "Plane-wave PAW DFT in our DFT code. rev-vdW-DF2 made the structures and vibrations, from starts that learned potentials proposed, and r²SCAN+rVV10, optB88-vdW and RPBE are single points on those structures. optB88-vdW is close kin to rev-vdW-DF2, so their agreement shows little, and RPBE has no dispersion, so it binds large fragments too weakly. A star marks what is adsorbed. Each fragment is alone in its cell on a clean face, where a film that grows is crowded and rough. Energies are electronic, with no zero-point energy unless they say so. The slab is Ru64, with its lowest 32 atoms held, in a cell of 1.02 nm² by 22.5 Å, with a dipole correction. Its k-mesh is 2×2 shifted for structures and 3×3 shifted for energies, which are extrapolated from a Gaussian smearing of 0.2 eV. Each energy had a search for lower electronic states. rev-vdW-DF2's also tested for a magnet, and the other methods have spin only where it found one. Wavenumbers are with the slab held still, so by the reduced mass the stretch of a bond to one of its atoms is too low, by up to about half where that atom is much the lighter. Reactants and products are each at their lowest found, and apart, from runs that aren't among those timed here. Atoms count as bonded within 1.22 times the sum of their covalent radii plus 0.1 Å, and hollows of different stacking aren't told apart.", "search": "The learned potential PET-MAD began 18 scans and 40 guesses with the bonds half made, and refined the lowest, which it also tried at 24 other places. Another learned potential climbed from 32 copies of the lowest tops. DFT tried 2 of the lowest paths, and a lower one may exist. Moves between sites and conformers are taken to be faster than the step. One calculator jumped between all these structures, which is the likely cause of any warning on its trajectory's energy.", "known_errors": ["Against 15 barriers of small molecules on Ru, Rh, Ir and NiAl, derived from measurements (three are those of functionals that match molecular beams, one of them RPBE), the mean absolute error was 0.41 eV (46% of the mean size) in rev-vdW-DF2, 0.50 (55%) in r²SCAN+rVV10, 0.35 (39%) in optB88-vdW and 0.16 (18%) in RPBE. On average rev-vdW-DF2 put the 7 from the gas 0.56 eV (77%) too low, the 5 splittings on the surface 0.29 eV (31%) too low and the 3 recombinations 0.28 eV (22%) too high. In rev-vdW-DF2, 29 differences between them of over 0.2 eV (0.87 on average) were 58% off, and 86% had the right sign. So rev-vdW-DF2 missed our pass mark (0.2 eV and 25%, with differences under 50% off and 85% right in sign). RPBE met it. Trends between faces are barely tested. No measured case had a halogen, a precursor or a large ligand, or was on Mo or a silicide.", "A random 162 steps were searched again on PET-MAD alone, about three times as hard and from another seed. In rev-vdW-DF2 its top was over 0.1 eV lower (about 14% of a typical barrier) in 24, and that much higher in 11. Only 10 of the lower ones were converged saddles that lead to the products, and those were at most 0.5 eV lower.", "As a test of the program alone, VASP made r²SCAN+rVV10 single points on the same structures for 1099 steps of smaller fragments without spin. Its barriers differed from our DFT code's by a mean 0.004 eV (0.6% of their mean size), and by at most 0.03."], "outcome": "The top is a saddle that was converged on DFT's forces, with a negative curvature along its mode. DFT relaxations from its two sides gave the structures before and after it. Those could stop at 0.05 eV/Å, so either may be a shelf and no true minimum.", "top_above_the_reactants_eV": {"rev-vdW-DF2": 0.88, "r²SCAN+rVV10": 0.88, "optB88-vdW": 0.89, "RPBE": 0.88, "range": "0.01 eV, 1% of their mean size (0.01 eV without RPBE)"}, "reaction_energy_eV": {"rev-vdW-DF2": -0.76, "r²SCAN+rVV10": -0.88, "optB88-vdW": -0.75, "RPBE": -0.7, "range": "0.18 eV, 23% of their mean size (0.13 eV without RPBE)", "signs": "agree"}, "rates": {"about": "By transition-state theory, at kT/h over the highest in free energy of the top and the two sides, with no tunnelling, diffusion or count of equivalent paths. Where two fragments meet, a constant is per site, and is to be multiplied by both coverages. The adsorbate's atoms vibrate harmonically on a rigid slab, with imaginary modes and those under 50 cm⁻¹ raised to that, which understates the entropy of what is loosely bound.", "°C": [200, 300, 400], "forward": {"rev-vdW-DF2_zero_point_change_to_the_top_eV": -0.12, "rev-vdW-DF2_prefactor_over_the_top_at_300_°C_per_s": "2.8e+13", "log10_rate_constant_per_s": {"rev-vdW-DF2": [5.3, 6.8, 7.9], "r²SCAN+rVV10": [5.3, 6.8, 7.9], "optB88-vdW": [5.2, 6.7, 7.8], "RPBE": [5.3, 6.8, 7.9], "range": [0.1, 0.1, 0.1], "range_without_RPBE": [0.1, 0.1, 0.1]}}, "backward": {"rev-vdW-DF2_zero_point_change_to_the_top_eV": -0.04, "rev-vdW-DF2_prefactor_over_the_top_at_300_°C_per_s": "1.9e+13", "log10_rate_constant_per_s": {"rev-vdW-DF2": [-3.8, -0.8, 1.4], "r²SCAN+rVV10": [-5.2, -1.9, 0.4], "optB88-vdW": [-3.8, -0.8, 1.3], "RPBE": [-3.3, -0.3, 1.8], "range": [1.9, 1.6, 1.4], "range_without_RPBE": [1.4, 1.1, 1.0]}}}, "in_rev-vdW-DF2": {"apart": {"CHNH2*": "C to 2 Ru; N to 1 Ru", "CH*": "C to 3 Ru", "NH2*": "N to 2 Ru"}, "along_the_path": {"before": {"eV_against_the_top_on_the_structures_mesh": -0.89, "parting_C1–N3_Å": 1.48, "bonded": "C to 2 Ru; N to 1 Ru"}, "top": {"eV_against_the_top_on_the_structures_mesh": 0.0, "parting_C1–N3_Å": 1.98, "bonded": "C to 3 Ru; N to 1 Ru"}, "after": {"eV_against_the_top_on_the_structures_mesh": -1.65, "parting_C1–N3_Å": 3.03, "bonded": "C to 3 Ru; N to 2 Ru"}}, "at_the_top": {"bonds_to_the_slab_Å": {"C1–Ru(s)": [2.02, 2.03, 2.2], "N3–Ru(s)": [2.03]}, "own_bonds_Å": {"C1–H2": 1.1, "N3–H4": 1.02, "N3–H5": 1.02}, "bader_charge_e": -0.54, "bader_charges_e": {"C1": -0.44, "H2": 0.09, "N3": -0.95, "H4": 0.38, "H5": 0.38}, "work_function_eV": {"clean": 5.3, "with_it": 4.63}, "d_band_centre_of_the_bonded_atoms_when_clean_eV": -1.46, "largest_move_of_a_slab_atom_Å": 0.12, "wavenumbers_cm-1": "422i 101 215 409 428 476 489 545 549 693 898 1458 2985 3375 3502", "structure_Å": "C1 0.00 0.00 1.35; H2 -0.01 -0.39 2.38; N3 0.00 1.85 2.08; H4 -0.85 1.96 2.63; H5 0.85 1.97 2.63; Ru(s) -1.44 -0.64 0.08; Ru(s) 1.43 -0.64 0.07; Ru(s) -0.01 1.77 0.05"}}, "run_times": ["a search for a fragment's poses with the learned potential PET-MAD (69 atoms): 86 s on 16 vCPUs (AMD EPYC).", "a search for a step's saddles with the learned potential PET-MAD (69 atoms): 598 s on 16 vCPUs (AMD EPYC).", "rev-vdW-DF2 search for a saddle and its ends in our DFT code, with the learned potential PET-MAD choosing the steps (69 atoms): 821 s on 16 vCPUs (AMD EPYC).", "rev-vdW-DF2 relaxation of a slab in our DFT code (64 atoms): 29 s on 16 vCPUs (AMD EPYC).", "rev-vdW-DF2 single point on a slab in our DFT code, with a search for lower electronic states, 3 runs (64 to 69 atoms): 16 to 310 s each on 16 vCPUs (AMD EPYC).", "r²SCAN+rVV10 single point on a slab in our DFT code, with a search for lower electronic states, 2 runs (64 to 69 atoms): 130 to 188 s each on 16 vCPUs (AMD EPYC).", "optB88-vdW single point on a slab in our DFT code, with a search for lower electronic states, 2 runs (64 to 69 atoms): 32 to 71 s each on 16 vCPUs (AMD EPYC).", "RPBE single point on a slab in our DFT code, with a search for lower electronic states, 2 runs (64 to 69 atoms): 24 to 53 s each on 16 vCPUs (AMD EPYC).", "searches for saddles and their ends with a learned potential, and not DFT (69 atoms): 10 s on one shared H100.", "rev-vdW-DF2 force constants of an adsorbate by finite differences in our DFT code (69 atoms): 526 s on 16 vCPUs (AMD EPYC)."]}